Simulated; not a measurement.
{"formula": "Zr4C3N", "space_group": "Pm-3m", "property": "relaxed structure and formation energy", "method": {"name": "r²SCAN", "program": "dft", "known_error": "On alloys and other crystals with few anions or none in our tests, it missed measured formation enthalpies by 0.05 eV per atom and volumes by 1.5% on average. Its competing phases and elements may have used any of our builds. Put on one zero, their energies agreed within 0.13 meV per atom in nine of ten, but about one magnetic run in fifty ended in another state."}, "notes": ["A learned potential took the relaxation's first steps, and DFT finished it. No distortion of lower symmetry was looked for, except any that an order of spins or orbitals brings, so the crystal may be unstable against one.", "The hull is built from a list of measured and predicted phases of these elements, in the same method. Most of those were relaxed by a learned potential and then loosely by DFT, which in a few left the potential's cell as it was.", "In our tests the cohesive energies of 22 transition metals missed by 0.4 eV per atom on average, and a compound carries its elements' errors in proportion.", "The states at the Fermi level are averaged over about 0.1 eV.", "A label such as Zr1 counts that element's sites, in the structure's order.", "The formation energy is relative to ω-Zr (lower in r²SCAN than its usual form), graphite and N₂ molecules."], "structure": {"cell": {"a": 4.68}, "sites": [["Zr", "1a", 0, 0, 0], ["Zr", "3c", 0, 0.5, 0.5], ["C", "3d", 0.5, 0, 0], ["N", "1b", 0.5, 0.5, 0.5]], "relaxed_in": "r²SCAN", "before_relaxation": {"source": "a calculated one from the Alexandria database", "space_group": "Pm-3m", "cell": {"a": 4.697}, "sites": [["Zr", "1a", 0, 0, 0], ["Zr", "3c", 0, 0.5, 0.5], ["C", "3d", 0.5, 0, 0], ["N", "1b", 0.5, 0.5, 0.5]]}}, "values": {"formation_energy_eV_per_atom": -1.285, "energy_above_hull_meV_per_atom": 0, "cohesive_energy_eV_per_atom": 7.58, "band_gap_eV": 0.0, "states_at_fermi_level_per_eV_per_atom": 0.19, "unenhanced_sommerfeld_coefficient_mJ_per_K2_per_mol_of_atoms": 0.44, "density_g_per_cm3": 6.72, "volume_Å3_per_atom": 12.81, "magnetic_order": "none", "dimensions_of_bonding": 3, "is_polar": false, "nearest_neighbours_Å": {"Zr–C": 2.34, "Zr–N": 2.34}, "neighbours": {"Zr1": "6 C at 2.34 Å and 12 Zr at 3.31 Å [ZrC₆ octahedron]", "Zr2": "4 C at 2.34 Å, 2 N at 2.34 Å and 12 Zr at 3.31 Å [ZrC₄N₂ octahedron]", "C": "6 Zr at 2.34 Å", "N": "6 Zr at 2.34 Å"}, "lowest_mixture_of_other_formulas": [{"formula": "Zr5C4N", "space_group": "Immm", "share_of_atoms": 0.625, "formation_energy_eV_per_atom": -1.232, "structure_is_from": "Alexandria"}, {"formula": "Zr3C2N", "space_group": "C2/c", "share_of_atoms": 0.375, "formation_energy_eV_per_atom": -1.371, "structure_is_from": "OQMD"}], "energy_above_that_mixture_meV_per_atom": -1}, "notes_on_the_results": {"notes": ["Through its 6 C, Zr1 shares edges with 12 Zr, and corners with 6 Zr (Zr–C–Zr 180°). Through its 4 C and 2 N, Zr2 shares edges with 12 Zr, and corners with 6 Zr (Zr–N/C–Zr 180°).", "Another structure of this formula, one from the Materials Project in space group R-3m, lies 7 meV per atom above the crystal.", "The relaxed crystal is itself among the listed phases, one from our own calculations.", "No lower state came from starting with parallel spins."]}, "run_times": {"relaxation_and_ground_state": ["The learned potential PET-MAD, first guess at the structure, which DFT may not use (8 atoms): 9 s on 4 vCPUs (Intel Xeon).", "r²SCAN single point, 5 runs (8 atoms): from 3 s (500 k-points, light settings) to 6 s (5×5×5 k-mesh, spin-polarised) on 4 vCPUs (AMD EPYC), summing to 24 s.", "r²SCAN relaxation (8 atoms, 500 k-points, 4 steps): 6 s on 4 vCPUs (AMD EPYC).", "r²SCAN single point with band energies (8 atoms, 500 k-points, bands at 85 k-points): 5 s on 4 vCPUs (AMD EPYC).", "Together these used 2.9 vCPU-minutes."]}}